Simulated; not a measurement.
{"formula": "Ba4HgIn", "space_group": "P4/mmm", "property": "plasma frequency and Fermi velocity", "method": {"name": "r²SCAN", "program": "The DFT code and BoltzTraP2 26.3.1", "known_error": "In our tests on 28 metals, its plasma frequencies missed the measured ones by 13% in the median and were mostly too high, most of all in the magnets Fe and FeSn, at 1.7 and 2.6 times the measured."}, "notes": ["BoltzTraP2 interpolated the bands from 198 irreducible k-points. The sums over the Fermi surface are at 300 K, without spin–orbit coupling. The plasma frequency is Drude's, unscreened. All electrons are taken to have one mean free path λ, which isn't calculated. Correlations that make electrons heavier are left out.", "These are the figures of the magnetic order that is given, and can change much with that order."], "caution": "The crystal's structure or ground state is in some doubt; see the notes after the results.", "values": {"plasma_frequency_eV": 2.69, "rms_fermi_velocity_1e5_m_per_s": 4.61, "resistivity_times_mean_free_path_1e-16_ohm_m2": 32.5, "lowest_plasma_frequency_eV": 1.3, "highest_plasma_frequency_eV": 3.16, "resistivity_times_mean_free_path_along_best_axis_1e-16_ohm_m2": 23.7, "resistivity_times_mean_free_path_along_worst_axis_1e-16_ohm_m2": 124, "spin_polarisation_of_current_percent": -7}, "structure": {"cell": {"a": 4.252, "c": 15.653}, "sites": [["Ba", "2g", 0, 0, 0.3705], ["Ba", "2h", 0.5, 0.5, 0.1242], ["Hg", "1a", 0, 0, 0], ["In", "1d", 0.5, 0.5, 0.5]], "relaxed_in": "r²SCAN", "starting_structure": "a calculated one from the Open Quantum Materials Database"}, "ground_state": {"method": "r²SCAN", "program": "dft", "energy_above_hull_meV_per_atom": 13, "magnetic_order": "ferromagnetic", "kind_of_order_is_decided_in_this_method": false}, "notes_on_the_results": {"notes": ["The plasma frequency is 3.16 eV in the ab plane and 1.30 along c, with a root mean square of 2.69.", "The resistivity times λ is 23.7 × 10⁻¹⁶ Ω m² in the ab plane and 124 along c, with a harmonic mean of 32.5.", "The mean plasma frequency is 1.83 eV for the majority spin and 1.97 eV for the minority spin, which add in squares. In these sums the two spins have 0.30 and 0.32 states per eV and atom, with root-mean-square velocities of 4.52 and 4.69 × 10⁵ m/s. With one relaxation time, the current's spin polarisation is 7%, in favour of the minority spin.", "The remaining notes are on the crystal's structure and ground state.", "The magnetic order is undecided, since the lowest states are too close to rank with confidence. DFT often gives a metal weak moments that the real one lacks, so this one's may not be real."]}, "run_times": {"this_property": ["r²SCAN single point with band energies, 5 runs (6 atoms, 400 k-points, spin-polarised): from 19 s (bands at 198 k-points) to 68 s (bands at 320 k-points) on 16 vCPUs, summing to 3.4 min.", "BoltzTraP2, band interpolation and Boltzmann transport, 3 runs (6 atoms, 12 bands): from 7 s (40 irreducible k-points) to 9 s (198 irreducible k-points) on 4 vCPUs (AMD EPYC), summing to 24 s.", "Together these used 56 vCPU-minutes."]}}